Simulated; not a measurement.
{"formula": "AsSe2", "space_group": "C2/m", "property": "large polarons", "method": {"name": "r²SCAN+rVV10, by Fröhlich's model and Feynman's solution of it, from the band masses, the Born charges and the vibrations at Γ, with the response to a field in r²SCAN", "program": "dft", "known_error": "In our tests on six simple semiconductors and halides, the electrons' coupling lay within 20% of the value that follows from measurements in five (listed by Devreese, arXiv:cond-mat/0004497) and was half of it in CuCl (whose measured phonon we took from memory), and holes, edges of d or f bands and compounds of Pb, Bi or Po weren't tested."}, "caution": "Some of these results are doubtful; see the notes after them.", "values": {"electron_frohlich_coupling": null, "electron_polaron_binding_meV": null, "electron_polaron_mass_m_e": null, "hole_frohlich_coupling": null, "hole_polaron_binding_meV": null, "hole_polaron_mass_m_e": null, "mean_longitudinal_polar_phonon_meV": null}, "structure": {"cell": {"a": 15.691, "b": 3.849, "c": 12.05, "beta": 124.97}, "sites": [["As", "4i", 0.1293, 0, 0.4377], ["As", "4i", 0.1836, 0, 0.0597], ["Se", "4i", 0.1675, 0, 0.8498], ["Se", "4i", 0.2973, 0, 0.6496], ["Se", "4i", 0.4084, 0, 0.4375], ["Se", "4i", 0.467, 0, 0.0671]], "relaxed_in": "r²SCAN+rVV10", "starting_structure": "a guess, made by putting other elements into another crystal's structure, and relaxing or resizing it with learned potentials"}, "ground_state": {"method": "r²SCAN+rVV10", "program": "dft", "energy_above_hull_meV_per_atom": 37, "magnetic_order": "none"}, "notes_on_the_results": {"notes": ["A vibration at Γ is imaginary, at 76i cm⁻¹, so the crystal would distort. That vibration's kinetic energy is 66% As and 34% Se. The model can't be solved with that vibration. ε∞, which doesn't depend on the vibrations, is 16.81.", "The remaining notes are on the crystal's structure and ground state.", "Another structure of this formula, one from Alexandria in space group C2, lies 22 meV per atom below the crystal.", "At its size, the gap in r²SCAN+rVV10 is typically 20 to 40% too narrow, by our tests, and can be under half the real one."]}, "run_times": {"this_property": ["r²SCAN+rVV10 finite-difference Γ-point phonons with their ground state (12 atoms, 120 k-points): 2.7 min on 16 vCPUs (AMD EPYC).", "r²SCAN DFPT permittivity and Born charges with their ground state (12 atoms, 120 k-points, 540-point k-mesh for the density and further k-points of its own for the field's response): 2.3 min on 16 vCPUs (AMD EPYC).", "r²SCAN+rVV10 single point with band energies, 4 runs (12 atoms, 80 k-points): from 5 s (bands at 15 k-points) to 15 s (bands at 197 k-points) on 16 vCPUs (AMD EPYC), summing to 40 s.", "r²SCAN+rVV10 single point with band energies, 2 runs (12 atoms, 80 k-points, bands at 1 k-point): 19 to 20 s each on 4 vCPUs (Intel Xeon).", "Together these used 92 vCPU-minutes."]}}